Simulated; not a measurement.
{"formula": "WMo2Fe", "space_group": "Cmm2", "property": "plasma frequency and Fermi velocity", "method": {"name": "r²SCAN", "program": "The DFT code and BoltzTraP2 26.3.1", "known_error": "In our tests on 28 metals, its plasma frequencies missed the measured ones by 13% in the median and were mostly too high, most of all in the magnets Fe and FeSn, at 1.7 and 2.6 times the measured."}, "notes": ["BoltzTraP2 interpolated the bands from 2116 irreducible k-points. The sums over the Fermi surface are at 300 K, without spin–orbit coupling. The plasma frequency is Drude's, unscreened. All electrons are taken to have one mean free path λ, which isn't calculated. Correlations that make electrons heavier are left out.", "These are the figures of the magnetic order that is given, and can change much with that order.", "The remaining notes are on the crystal's structure and ground state.", "r²SCAN puts the magnetic metals Cr, Fe and Co too low in energy beside many of their compounds, so one that has been made can seem unstable, most of all where that element is among its competing phases.", "r²SCAN can give a metal moments that are too large, or that the real one lacks, and can choose the wrong order."], "structure": {"cell": {"a": 3.148, "b": 4.342, "c": 8.673}, "sites": [["W", "2a", 0, 0, 0], ["Mo", "2a", 0, 0, 0.4805], ["Mo", "2b", 0, 0.5, 0.7398], ["Fe", "2b", 0, 0.5, 0.2403]], "relaxed_in": "r²SCAN", "starting_structure": "a calculated one from the Alexandria database"}, "values": {"plasma_frequency_eV": 5.91, "rms_fermi_velocity_1e5_m_per_s": 6.11, "resistivity_times_mean_free_path_1e-16_ohm_m2": 9.34, "lowest_plasma_frequency_eV": 3.16, "highest_plasma_frequency_eV": 7.03, "resistivity_times_mean_free_path_along_best_axis_1e-16_ohm_m2": 6.96, "resistivity_times_mean_free_path_along_worst_axis_1e-16_ohm_m2": 28.5}, "ground_state": {"method": "r²SCAN", "program": "dft", "energy_above_hull_meV_per_atom": 100, "magnetic_order": "antiferromagnetic"}, "notes_on_the_results": {"notes": ["The plasma frequency is 7.03 eV along b, 6.73 along a and 3.16 along c, with a root mean square of 5.91. On their own k-mesh, these sums have 0.53 states per eV and atom at the Fermi level.", "The resistivity times λ is 6.96 × 10⁻¹⁶ Ω m² along b, 7.03 along a and 28.5 along c, with a harmonic mean of 9.34."]}, "run_times": {"this_property": ["r²SCAN single point with band energies, 11 runs (8 atoms, 972 k-points, spin-polarised): from 39 s (bands at 162 k-points) to 75 s (bands at 320 k-points) on 16 vCPUs (Intel Xeon), summing to 10 min.", "BoltzTraP2, band interpolation and Boltzmann transport, 4 runs (8 atoms): from 14 s (24 bands, 162 irreducible k-points) to 46 s (26 bands, 2,116 irreducible k-points) on 4 vCPUs (AMD EPYC), summing to 98 s.", "Together these used 2.9 vCPU-hours."]}}